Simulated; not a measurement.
{"molecule": "Zn(NCO)", "what": "The cross section and rate for the ionisation of (isocyanato)zinc by electrons, with its polarisability, in the gas", "formula": "CNOZn", "ligands": {"NCO": "isocyanato"}, "about": "Each species is calculated as one molecule in vacuum, in its lowest form found. Molecules are chosen to fill series, and some have never been made.", "series": ["The ions of M(NCO), in the gas", "The ions of ZnX, in the gas"], "method": {"structure": "The lowest form found of the neutral, a doublet, from starts that the learned potential OrbMol-v2 proposed. It was relaxed in ωB97X-D3(BJ), in PySCF.", "cross_section": "The binary-encounter-Bethe (BEB) model of Kim and Rudd (Phys. Rev. A 50, 3954), a formula with no fitted constant, on the binding and kinetic energies of Hartree–Fock orbitals from PySCF 2.15.1. Those are in def2-TZVP. The level with the largest share (99%) of the orbital that ωB97X-D3(BJ)'s ion lacks is moved to ωB97M-V's vertical ionisation energy, as is any that lies above that, and the others keep Hartree–Fock's energies, which are often too deep. The rates depend strongly on those levels, so they're rougher than the peak. It's the total over all the ions that a collision gives, but leaves out excitation followed by autoionisation. Orbitals of like energies are listed together. Atoms beyond Ne have that basis uncontracted, and SBKJC core potentials, after Huo and Kim (Chem. Phys. Lett. 319, 576). Ionisation from those cores is left out.", "on_G₀W₀'s_levels": "The same sum, on ωB97X-D3(BJ)'s orbitals in that basis, with their binding energies from PySCF's G₀W₀ (density-fitted, by analytic continuation), and with no level moved. Each estimates a band of the photoelectron spectrum, without spin–orbit coupling, though beyond about 20 eV a real band often breaks up into satellites. Levels that DFT puts deeper than 40 eV only keep DFT's energies, and are marked so. A level's make-up is Löwdin's, in the free atoms' orbitals. Each spin has levels of its own, which only roughly stand for the ion's multiplets.", "dipole_and_polarisability": "ωB97M-V without its VV10 term, in PySCF, with all electrons in x2c-TZVPPall and diffuse functions. The polarisability is the electronic part alone, from the dipole in small static fields."}, "checks_against_measurements": ["On 13 measured peak cross sections of main-group molecules (etchants, CO2 and halides of Si, Ga, Ge and Sn), BEB on Hartree–Fock's levels is off by a mean of 1.54 Å² (20.6%), and it misses the limits that were set beforehand (20% in values, 50% in their differences, and 85% of those with the right sign). Its mean signed error is -9.8%, and its largest is 3.71 Å². Its differences between related molecules are 38% off, and 10 of the 11 that are clearly not zero have the right sign. On those 13, BEB on G₀W₀'s levels is off by 22.7%, and misses the limits too. On 7 more (alcohols, oxides of nitrogen and C2H2), which are too few to judge, the two are off by 12.5% and 20.6%, or 16.1% and 19.5% with a rough value for SiMe4.", "The rates, and the cross sections away from the peak, aren't checked.", "On 240 measured photoelectron bands up to 20 eV, of 50 small closed-shell molecules with no metal (matched in order), G₀W₀ is off by a mean of 0.24 eV (1.6%) and at most 1.0 eV, which passes the limit of 3% that was set beforehand. On 58 measured first bands of closed shells, many with heavy atoms, G₀W₀ is off by a mean of 0.15 eV (1.3%) and at most 0.5 eV, which passes the limit of 3% that was set beforehand. Radicals' aren't checked.", "On 16 measured polarisabilities (of hydrides, halides, three metallocenes and OsO4), ωB97M-V is off by a mean of 0.31 Å³ (3.6%), which passes the limit of 6% that was set beforehand, as do its trends. It had no case like this one, so this counts as unchecked."], "vertical_ionisation_energy_eV": {"ωB97M-V": 9.14, "PBE0-D3(BJ)": 9.19, "r²SCAN-D4": 9.3, "B2GP-PLYP-D3(BJ)": 9.18, "CCSD(T)": 9.15}, "Hartree–Fock_orbitals_[binding_eV,kinetic_eV,electrons]": [[9.1, 18.6, 1, "moved to the ionisation energy"], [11.3, 51.4, 3], [11.5, 50.4, 1], [16.6, 48.5, 4], [17.1, 73.2, 1], [17.5, 77.3, 1], [19.2, 78.9, 2], [22.7, 297.5, 9], [23.2, 259.6, 1], [32.8, 60.2, 2], [38.8, 74.6, 2], [107.3, 151.1, 6], [159.5, 79.1, 2], [309.2, 435.9, 2], [423.1, 601.9, 2], [559.8, 794.4, 2]], "BEB_cross_section_Å²": {"10 eV": 0.0951, "12 eV": 0.409, "15 eV": 1.14, "20 eV": 2.35, "30 eV": 4.38, "50 eV": 6.3, "70 eV": 6.92, "100 eV": 7.02, "200 eV": 6.1, "500 eV": 3.99, "1000 eV": 2.57}, "its_peak": {"eV": 90, "Å²": 7.05}, "BEB_rate_coefficient_for_Maxwellian_electrons_m³_per_s": {"kT = 2 eV": {"value": 2.1e-16, "with_the_methods'_highest_and_lowest_ionisation_energies": [2e-16, 2.1e-16]}, "kT = 3 eV": {"value": 1.5e-15, "with_the_methods'_highest_and_lowest_ionisation_energies": [1.5e-15, 1.5e-15]}, "kT = 5 eV": {"value": 9.1e-15, "with_the_methods'_highest_and_lowest_ionisation_energies": [8.9e-15, 9.1e-15]}, "kT = 10 eV": {"value": 4.6e-14, "with_the_methods'_highest_and_lowest_ionisation_energies": [4.5e-14, 4.6e-14]}}, "on_G₀W₀'s_levels": {"G₀W₀_levels_[binding_eV,kinetic_eV,electrons,make-up]": [[9.1, 26.2, 1, "69% Zn 4s"], [10.6, 56.5, 3, "57% N 2p, 38% O 2p"], [10.8, 54.1, 1, "52% N 2p, 36% O 2p"], [14.9, 89.8, 1, "34% N 2p, 20% O 2p"], [15.1, 51.0, 2, "42% O 2p, 38% C 2p"], [15.1, 70.2, 1, "32% O 2p, 25% N 2p"], [15.3, 78.9, 1, "31% O 2p, 26% C 2p"], [15.5, 103.4, 1, "27% N 2p, 22% O 2p"], [16.8, 100.2, 2, "57% O 2p, 20% O 2s"], [18.2, 300.1, 8, "98% Zn 3d"], [18.8, 200.1, 2, "63% Zn 3d, 24% N 2p"], [27.9, 61.6, 2, "46% N 2s, 27% C 2p"], [33.1, 75.8, 2, "56% O 2s"], [91.4, 150.4, 6, "100% Zn 3p", "DFT's"], [138.7, 78.7, 2, "100% Zn 3s", "DFT's"], [282.5, 435.2, 2, "99% C 1s", "DFT's"], [391.9, 601.3, 2, "100% N 1s", "DFT's"], [523.3, 793.7, 2, "100% O 1s", "DFT's"]], "BEB_cross_section_Å²": {"10 eV": 0.0792, "12 eV": 0.482, "15 eV": 1.21, "20 eV": 2.68, "30 eV": 4.92, "50 eV": 7.04, "70 eV": 7.74, "100 eV": 7.89, "200 eV": 6.94, "500 eV": 4.59, "1000 eV": 2.96}, "its_peak": {"eV": 93, "Å²": 7.9}, "BEB_rate_coefficient_for_Maxwellian_electrons_m³_per_s": {"kT = 2 eV": 2.3e-16, "kT = 3 eV": 1.7e-15, "kT = 5 eV": 1e-14, "kT = 10 eV": 5.1e-14}, "agreement": "Its first level, at 9.14 eV, is within 1% of ωB97M-V's vertical ionisation energy. Its peak is 12% above that on Hartree–Fock's levels, and its rate at kT = 3 eV is 11% above theirs."}, "in_ωB97M-V": {"dipole_moment_D": 4.05, "mean_polarisability_Å³": 7.92}, "atoms_in_ωB97X-D3(BJ)_Å": "Zn 0.000 0.000 0.000; O -1.028 -1.302 3.725; C -0.580 -1.131 2.654; N -0.096 -0.994 1.565", "run_times": ["ωB97X-D3(BJ) relaxations of a neutral species, with its vibrations, and its single points in four functionals and with spin–orbit coupling, and its ions at that structure, its Hartree–Fock orbitals and its dipole in small fields, in PySCF (4 atoms): 210 s on 4 vCPUs (AMD EPYC).", "ωB97X-D3(BJ) single points of a neutral and its cation, with the neutral's Hartree–Fock orbitals and G0W0 levels, in PySCF (4 atoms): 28 s on 4 vCPUs (AMD EPYC)."]}